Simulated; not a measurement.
{"formula": "NaZn4As3", "space_group": "R-3m", "property": "Seebeck coefficient against doping and temperature", "of": {"carriers": "electrons"}, "method": {"name": "Boltzmann equation at a constant relaxation time, on r²SCAN's bands with spin–orbit coupling", "program": "The DFT code and BoltzTraP2 26.3.1", "known_error": "In our tests on 18 doped crystals with gaps under 1 eV in r²SCAN, it missed 76 measured coefficients by 24 μV/K in the median, and nine in ten by under 100. Our checks add no k-points between the lines that a note describes, so a value can occasionally be off by several times what they show, above all where many bands cross near an edge, as in a supercell."}, "notes": ["Each mass is that of one parabolic band with as many electrons and the same conductivity or Seebeck coefficient. Those are of the electrons alone, and count the undoped crystal's own among them.", "The values without an axis are for grains of all orientations side by side.", "While one sign of carrier conducts, the coefficient depends on how the relaxation time changes with energy, and not on its length. The second set of values has scattering in proportion to the density of states, which in doped crystals missed measurements by more, nearly always falling short, and sometimes had the wrong sign.", "The highest power factor is sought among the dopings of 10¹⁷ to 10²¹ per cm³ that give the coefficient the carriers' own sign, and leave the Fermi level within 0.5 eV of the gap.", "Doping only moves the Fermi level in the static crystal's bands, which is crude at 10²¹ per cm³. Phonon drag and polarons are left out, and whether the crystal can be so doped or so heated isn't calculated."], "caution": "Some of these results are doubtful; see the notes after them.", "structure": {"cell": {"a": 4.134, "c": 32.785}, "sites": [["Na", "3a", 0, 0, 0], ["Zn", "6c", 0, 0, 0.1992], ["Zn", "6c", 0, 0, 0.4084], ["As", "3b", 0, 0, 0.5], ["As", "6c", 0, 0, 0.2737]], "relaxed_in": "r²SCAN", "starting_structure": "a measured one from the Crystallography Open Database"}, "values": {"net_doping_per_cm3": [1e+18, 1e+19, 1e+20, 1e+21], "seebeck_coefficient_microvolt_per_K": {"300 K": [-525, -330, -144, -33], "600 K": [-259, -377, -218, -63], "900 K": [-188, -249, -255, -88]}, "seebeck_coefficient_with_scattering_by_density_of_states_microvolt_per_K": {"300 K": [-480, -296, -117, -29], "600 K": [21, -266, -181, -53], "900 K": [-29, -96, -209, -75]}, "seebeck_coefficient_by_axis_microvolt_per_K": {"a": {"300 K": [-528, -333, -147, -36], "600 K": [-235, -378, -225, -68], "900 K": [-172, -239, -261, -93]}, "c": {"300 K": [-516, -319, -130, -14], "600 K": [-388, -371, -190, -32], "900 K": [-288, -304, -223, -52]}}, "conductivity_over_relaxation_time_1e18_per_ohm_m_s": {"300 K": [0.11, 1.1, 11, 91], "600 K": [0.44, 1.1, 10, 90], "900 K": [2.1, 2.5, 10, 87]}, "conductivity_over_relaxation_time_by_axis_1e18_per_ohm_m_s": {"a": {"300 K": [0.13, 1.3, 13, 120], "600 K": [0.56, 1.4, 12, 120], "900 K": [2.7, 3.1, 13, 120]}, "c": {"300 K": [0.073, 0.73, 6.8, 32], "600 K": [0.21, 0.65, 5.6, 30], "900 K": [0.86, 1.1, 4.8, 28]}}, "undoped_seebeck_coefficient_microvolt_per_K": {"300 K": -173, "600 K": -200, "900 K": -179}, "undoped_seebeck_coefficient_with_scattering_by_density_of_states_microvolt_per_K": {"300 K": 363, "600 K": 71, "900 K": -22}, "undoped_seebeck_coefficient_by_axis_microvolt_per_K": {"a": {"300 K": -104, "600 K": -171, "900 K": -162}, "c": {"300 K": -568, "600 K": -366, "900 K": -285}}, "undoped_conductivity_over_relaxation_time_1e18_per_ohm_m_s": {"300 K": 0.0074, "600 K": 0.41, "900 K": 2.1}, "undoped_conductivity_over_relaxation_time_by_axis_1e18_per_ohm_m_s": {"a": {"300 K": 0.0095, "600 K": 0.53, "900 K": 2.7}, "c": {"300 K": 0.0033, "600 K": 0.19, "900 K": 0.83}}, "undoped_carriers_of_each_sign_per_cm3": {"300 K": 3.8e+16, "600 K": 2.6e+18, "900 K": 1.4e+19}, "fermi_level_above_the_conduction_band_bottom_eV": {"300 K": [-0.09, -0.03, 0.05, 0.27], "600 K": [-0.18, -0.12, 0.01, 0.27], "900 K": [-0.2, -0.17, -0.04, 0.26]}, "conductivity_mass_in_electron_masses": {"300 K": [0.26, 0.26, 0.27, 0.31], "600 K": [0.27, 0.27, 0.28, 0.31], "900 K": [0.29, 0.29, 0.29, 0.32]}, "seebeck_mass_in_electron_masses": {"300 K": [1.3, 1.3, 1.2, 1.1], "600 K": [1.2, 1.2, 1.2, 1.1], "900 K": [1.2, 1.2, 1.2, 1.0]}, "highest_power_factor_over_relaxation_time_1e10_W_per_m_K2_s": {"300 K": 22, "600 K": 55, "900 K": 88}, "doping_at_that_power_factor_per_cm3": {"300 K": 9e+19, "600 K": 3e+20, "900 K": 4e+20}, "seebeck_coefficient_at_that_power_factor_microvolt_per_K": {"300 K": -152, "600 K": -146, "900 K": -156}, "gap_of_these_bands_eV": 0.31}, "ground_state": {"method": "r²SCAN", "program": "dft", "energy_above_hull_meV_per_atom": 0, "magnetic_order": "none"}, "notes_on_the_results": {"notes": ["The undoped crystal's own electrons and holes change the coefficient by 10 μV/K or more up to 10¹⁹ per cm³ at 600 K and up to 10¹⁹ at 900 K, and the second set's often at heavier doping and lower temperature too. Those values hang on the gap, and on giving electrons and holes the same relaxation time. r²SCAN usually makes a gap too narrow. HSE06 gives these bands a gap of 0.66 eV.", "The bands have a gap of 0.31 eV, against a gap of 0.40 eV without spin–orbit coupling.", "Within 0.3 eV of their bottom, the conduction bands have minima at a point near k = (0.4, 0, 0.98) (6 valleys) and at Γ (one valley, 0.06 eV higher). Here k is in the reciprocal axes of the conventional cell. Valleys with a barrier of under 15 meV between them count as one. Where two bands cross, the interpolation can make the crossing look like a valley.", "The sums count the calculated bands' states within 1.2 eV of the band edges, with BoltzTraP2's limit on the Fermi function's argument (fd._FD_XMAX) set to 60. For the second set, our script finds the mean squared velocity at each energy in bins of 0.005 meV, on up to eight randomly shifted k-meshes.", "BoltzTraP2 interpolated the bands from 1,859 k-points that symmetry leaves distinct, and misses further points near the edges by about 1 meV. The crystal's lattice planes lie up to 10.9 Å apart, so each k-point near a band edge was put on a line of 16 across the zone, at right angles to those planes. As a check, the sums were repeated with lines of half as many, and with a Fourier series that is smoother from one line to the next, each time with other random shifts. That changes the given tables of Seebeck coefficients and conductivities by 4% or less, with a coefficient's size taken as at least 86 μV/K and at most 500.", "The undoped values hang on the gap, and the coefficient above all on the assumption that electrons and holes have the same relaxation time. At 300 and 600 K the two sets disagree even in its sign, so the bands alone don't settle it. At 300 K they hold only for a perfect crystal, since a real one's defects can outnumber so few carriers.", "The remaining notes are on the crystal's structure and ground state.", "In r²SCAN, a gap as narrow as this crystal's is often half the real one, or less."]}, "run_times": {"this_property": ["r²SCAN+SOC single point with band energies, 4 runs (8 atoms, 121 k-points): from 9 s (bands at 42 k-points) to 29 s (bands at 236 k-points) on 16 vCPUs (AMD EPYC), summing to 72 s.", "r²SCAN+SOC single point with band energies, 6 runs (8 atoms, 121 k-points): from 85 s (bands at 235 k-points) to 4.0 min (bands at 234 k-points) on 4 vCPUs (Intel Xeon), summing to 17 min.", "BoltzTraP2, band interpolation and Boltzmann transport, 3 runs (8 atoms, 9 bands): from 52 s to 85 s (both of those: 1,859 irreducible k-points) on 4 vCPUs (AMD EPYC), summing to 3.4 min.", "BoltzTraP2, band interpolation and search for valleys (8 atoms, 9 bands, 459 irreducible k-points): 19 s on 4 vCPUs (Intel Xeon).", "Together these used 1.7 vCPU-hours."]}}